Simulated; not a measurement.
{"formula": "Ba5PdSe4", "space_group": "I4/mmm", "property": "refractive index and optical absorption", "method": {"name": "r²SCAN+rVV10 by independent particles, moved to HSE06's gap, without excitons, local fields, phonons or spin–orbit coupling", "program": "dft", "known_error": "In our tests on 54 crystals with direct gaps over 1.2 eV, it missed the refractive index measured below the gap by 3% on average, while Abbe numbers were about a quarter too high, and absorption near the edge was often only half the measured."}, "notes": ["The onsets share the error of HSE06's gap. In our tests on nine compounds of Pd, Pt or Ir without moments, none an oxide, fluoride or chloride, HSE06 missed the measured gap by 0.3 eV on average, either way.", "Coordinates of k are in the reciprocal axes of the conventional cell."], "caution": "The crystal's structure or ground state is in some doubt; see the notes after the results.", "values": {"refractive_index_at_long_wavelengths": 2.74, "electronic_permittivity": 7.49, "refractive_index_at_589_nm": 2.75, "refractive_index_at_589_nm_by_polarisation": {"across c": 2.68, "along c": 2.89}, "birefringence_at_long_wavelengths": 0.386, "birefringence_at_589_nm": 0.211, "abbe_number": null, "onset_of_direct_absorption_at_1_per_μm_eV": 0.72, "onset_above_band_gap_eV": 0.0, "onset_of_direct_absorption_at_10_per_μm_eV": 2.18, "direct_absorption_at_589_nm_per_μm": 7.7, "efficiency_of_an_ideal_solar_cell_0.5_μm_thick_by_direct_absorption_percent": 24.2}, "structure": {"cell": {"a": 4.653, "c": 32.87}, "sites": [["Ba", "2a", 0, 0, 0], ["Ba", "4e", 0, 0, 0.1998], ["Ba", "4e", 0, 0, 0.4013], ["Pd", "2b", 0, 0, 0.5], ["Se", "4e", 0, 0, 0.0997], ["Se", "4e", 0, 0, 0.3006]], "relaxed_in": "r²SCAN+rVV10", "starting_structure": "a calculated one from the Alexandria database"}, "ground_state": {"method": "r²SCAN+rVV10", "program": "dft", "energy_above_hull_meV_per_atom": 43, "magnetic_order": "none"}, "notes_on_the_results": {"notes": ["Every transition is moved up by 0.07 eV, which makes the least direct gap 0.72 eV, as in HSE06. That is also its band gap.", "The transition across r²SCAN+rVV10's least direct gap, at the zone-boundary point k = (0.5, 0, 0.5), is allowed: its Kane energy 2|p|²/m is 2.26 eV, as a mean over polarisations (3.4 across c and 0.01 along c).", "Some polarisation reaches 1 per μm at 0.72 eV, and at 1.67 eV all of them do, a spread of 0.96 eV. By axis, it is first reached at 0.72 eV across c and 1.67 eV along c.", "Up to 8 eV, the mean ε₂, smoothed by 0.1 eV, has peaks of 3.5 at 0.9 eV, 5.8 at 3.4 eV and 7.2 at 6.6 eV.", "Light of 589 nm lies above the direct gap, so the index there is the real part of a complex one, which we haven't tested and which can change fast with the wavelength. The mean index doesn't rise from 656 nm to 486, where it is 2.65 and 2.64, so it has no Abbe number.", "Sunlight (AM1.5G) offers 59.7 mA/cm² above the band gap of 0.72 eV, of which a film 500 nm thick on a mirror, with no reflection at its front, absorbs 59.4. With only the radiative loss of a perfect absorber with that gap, a film's efficiency would be 24.2%.", "The remaining notes are on the crystal's structure and ground state.", "At its size, the gap in r²SCAN+rVV10 is typically 20 to 40% too narrow, by our tests, and can be under half the real one."]}, "run_times": {"this_property": ["HSE06 single point with band energies (10 atoms, 49 k-points, bands at 1 k-point): 15 s on 16 vCPUs (AMD EPYC).", "HSE06 single point (10 atoms, 49 k-points): 13 s on 16 vCPUs (AMD EPYC).", "r²SCAN+rVV10 single point with independent-particle optics (10 atoms, 128 k-points, 64-point k-mesh for the optics, 157 bands, k·p interpolation between the k-points): 64 s on 4 vCPUs (AMD EPYC).", "r²SCAN+rVV10 single point with independent-particle optics (10 atoms, 128 k-points, 1 k-point for the optics, 48 empty bands): 39 s on 4 vCPUs (AMD EPYC).", "Together these used 14 vCPU-minutes."]}}